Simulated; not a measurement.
{"formula": "YFe2I8", "space_group": "C2/m", "property": "orbital make-up of the electronic states", "method": {"name": "r²SCAN+U+rVV10 (U = 2.5 eV on Fe), with Löwdin's projections of the states", "program": "our DFT code", "known_error": "In our tests on eleven compounds of Cr to Ni, VASP's U, which acts on other orbitals than our DFT code's, gave the d states 1 to 9 points more of the valence edge, in one made the lowest empty state another band's, and moved the d states' centre up by up to 0.4 eV and the anion's p down by up to 0.6 in the five where those were compared, while another choice of orbitals often changes a share by 10 to 60% of itself."}, "notes": ["Our DFT code projects the states on free atoms' orbitals, made orthogonal by Löwdin's method, and our own script averages over energy, so counts and shares are approximate.", "A shell's centre is the mean energy of the middle 80% of its filled states, over all its element's atoms, and its marks are the means around their 10% and 90% points. Its count includes its share of the bonds, so a formally empty shell has one too.", "Energies are from the valence-band top, and states are counted down to −12 eV, or −17 for Y 4d and I 5p. A shell may have gaps between its marks, so its centre is a mean and needn't be a level. Weight in a distant band can pull a mark far out, and the centre too.", "The U lowers the filled states of the shell that it acts on and raises the empty ones, so these figures depend on its size.", "The shares of the highest filled and the lowest empty state are means over any states that are degenerate with them. Those within 0.3 eV can differ, since a flatter band nearby can outweigh that state.", "The rest of the states lies in shells that aren't named, such as most elements' outer s, or in no orbital, as between the atoms. Most metals' empty p shells aren't projected on, so their neighbours' counts and shares take in part of that weight.", "The d shell of Y is wide enough to take in part of the neighbours' states, so its weight in the filled states can be too high.", "These states are calculated without spin–orbit coupling, which would split I 5p.", "The remaining notes are on the crystal's structure and ground state.", "In our tests on five chlorides and bromides, the gap in r²SCAN with a U was up to 1.5 eV too narrow.", "r²SCAN+U+rVV10 can choose the wrong magnetic order, or give one to a crystal that really has none."], "caution": "The crystal's structure or ground state is in some doubt; see the notes after the results.", "structure": {"cell": {"a": 10.697, "b": 11.458, "c": 10.171, "beta": 124.05}, "sites": [["Y", "2a", 0, 0, 0], ["Fe", "4i", 0.0206, 0, 0.6501], ["I", "4i", 0.2459, 0, 0.6161], ["I", "4i", 0.3209, 0, 0.2551], ["I", "8j", 0.0495, 0.1857, 0.8117]], "relaxed_in": "r²SCAN+U+rVV10 (U = 2.5 eV on Fe)", "starting_structure": "a calculated one from the Alexandria database"}, "values": {"filled_shells": {"Y 4d": {"electrons_per_atom": 1.8, "centre_eV": null, "lower_mark_eV": null, "upper_mark_eV": -0.7}, "Fe 3d": {"electrons_per_atom": 6.2, "centre_eV": -5.49, "lower_mark_eV": -6.6, "upper_mark_eV": -1.8}, "I 5p": {"electrons_per_atom": 5.3, "centre_eV": -1.9, "lower_mark_eV": -3.6, "upper_mark_eV": -0.4}}, "shares_within_0.3_eV_of_the_valence_band_top_percent": {"I 5p": 95, "Y 4d": 2, "Fe 3d": 2, "the rest": 1}, "shares_within_0.3_eV_of_the_conduction_band_bottom_percent": {"Fe 3d": 61, "I 5p": 39, "the rest": 1}, "shares_of_the_highest_filled_state_percent": {"I 5p": 96, "Fe 3d": 3, "the rest": 1}, "shares_of_the_lowest_empty_state_percent": {"Fe 3d": 60, "I 5p": 39, "the rest": 1}}, "ground_state": {"method": "r²SCAN+U+rVV10", "program": "our DFT code", "energy_above_hull_meV_per_atom": 151, "magnetic_order": "antiferromagnetic"}, "notes_on_the_results": {"notes": ["Part of Y 4d lies far down, among the s bands, which pull its lower mark down to −10.2 eV, and can pull its centre too, which comes out at −2.58 eV, so neither is given as a value.", "The remaining notes are on the crystal's structure and ground state.", "The crystal's relaxation moved far from the starting structure.", "The electrons with a U may settle in several states, and this is the lowest that a search found in this cell.", "The ground state's band edges weren't searched for again with spin–orbit coupling, so its gap with that may be too wide."]}, "run_times": {"this_property": ["Our DFT code, r²SCAN+U+rVV10 single point with density of states (22 atoms, 3×3×3 k-mesh, 6×6×6 k-mesh for the density of states, spin-polarised): 4.5 min on 16 vCPUs (Intel Xeon)."]}}